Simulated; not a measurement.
{"step": "CH2CHCCH2* → CH2CHCCH* + H*", "face": "Mo(110)", "about": "Part of a network of reactions for the thermal atomic layer deposition of Mo on itself. The slab was cut from the crystal at rev-vdW-DF2's lattice (a = 3.149 Å), and is 6.7 Å thick, with its lowest 50% of atoms held. In rev-vdW-DF2's tests of this slab with Cl, CO and an adatom, a finer k-mesh than the energies' moved an energy of adsorption by up to 0.03 eV (1.5%), a wider cell (where the site was the same) by 0.02 eV (0.8%), and more held layers by 0.02 eV (0.9%), where the percentages are of those energies' mean size. ", "method": "Plane-wave PAW DFT in our DFT code. rev-vdW-DF2 made the structures and vibrations, from starts that learned potentials proposed, and r²SCAN+rVV10, optB88-vdW and RPBE are single points on those structures. optB88-vdW is close kin to rev-vdW-DF2, so their agreement shows little, and RPBE has no dispersion, so it binds large fragments too weakly. A star marks what is adsorbed. Each fragment is alone in its cell on a clean face, where a film that grows is crowded and rough. Energies are electronic, with no zero-point energy unless they say so. The slab is Mo64, with its lowest 32 atoms held, in a cell of 1.12 nm² by 22.5 Å, with a dipole correction. Its k-mesh is 2×2 shifted for structures and 3×3 for energies, which are extrapolated from a Gaussian smearing of 0.2 eV. Each energy had a search for lower electronic states. rev-vdW-DF2's also tested for a magnet, and the other methods have spin only where it found one. Wavenumbers are with the slab held still, so by the reduced mass the stretch of a bond to one of its atoms is too low, by up to about half where that atom is much the lighter. Reactants and products are each at their lowest found, and apart, from runs that aren't among those timed here. Atoms count as bonded within 1.22 times the sum of their covalent radii plus 0.1 Å, and hollows of different stacking aren't told apart.", "search": "The learned potential PET-MAD began 18 scans and 40 guesses with the bonds half made, and refined the lowest, which it also tried at 24 other places. Another learned potential climbed from 32 copies of the lowest tops. DFT tried 2 of the lowest paths, and a lower one may exist. Moves between sites and conformers are taken to be faster than the step. One calculator jumped between all these structures, which is the likely cause of any warning on its trajectory's energy.", "known_errors": ["Against 15 barriers of small molecules on Ru, Rh, Ir and NiAl, derived from measurements (three are those of functionals that match molecular beams, one of them RPBE), the mean absolute error was 0.41 eV (46% of the mean size) in rev-vdW-DF2, 0.50 (55%) in r²SCAN+rVV10, 0.35 (39%) in optB88-vdW and 0.16 (18%) in RPBE. On average rev-vdW-DF2 put the 7 from the gas 0.56 eV (77%) too low, the 5 splittings on the surface 0.29 eV (31%) too low and the 3 recombinations 0.28 eV (22%) too high. In rev-vdW-DF2, 29 differences between them of over 0.2 eV (0.87 on average) were 58% off, and 86% had the right sign. So rev-vdW-DF2 missed our pass mark (0.2 eV and 25%, with differences under 50% off and 85% right in sign). RPBE met it. Trends between faces are barely tested. No measured case had a halogen, a precursor or a large ligand, or was on Mo or a silicide.", "A random 162 steps were searched again on PET-MAD alone, about three times as hard and from another seed. In rev-vdW-DF2 its top was over 0.1 eV lower (about 14% of a typical barrier) in 24, and that much higher in 11. Only 10 of the lower ones were converged saddles that lead to the products, and those were at most 0.5 eV lower.", "As a test of the program alone, VASP made r²SCAN+rVV10 single points on the same structures for 1099 steps of smaller fragments without spin. Its barriers differed from our DFT code's by a mean 0.004 eV (0.6% of their mean size), and by at most 0.03."], "outcome": "The top is a saddle that was converged on DFT's forces, with a negative curvature along its mode. DFT relaxations from its two sides gave the structures before and after it. Those could stop at 0.05 eV/Å, so either may be a shelf and no true minimum.", "top_above_the_reactants_eV": {"rev-vdW-DF2": 0.28, "r²SCAN+rVV10": 0.28, "optB88-vdW": 0.34, "RPBE": 0.31, "range": "0.06 eV, 20% of their mean size (0.06 eV without RPBE)"}, "reaction_energy_eV": {"rev-vdW-DF2": -0.73, "r²SCAN+rVV10": -0.81, "optB88-vdW": -0.67, "RPBE": -0.69, "range": "0.14 eV, 19% of their mean size (0.14 eV without RPBE)", "signs": "agree"}, "rates": {"about": "By transition-state theory, at kT/h over the highest in free energy of the top and the two sides, with no tunnelling, diffusion or count of equivalent paths. Where two fragments meet, a constant is per site, and is to be multiplied by both coverages. The adsorbate's atoms vibrate harmonically on a rigid slab, with imaginary modes and those under 50 cm⁻¹ raised to that, which understates the entropy of what is loosely bound.", "°C": [200, 300, 400], "forward": {"rev-vdW-DF2_zero_point_change_to_the_top_eV": -0.13, "rev-vdW-DF2_prefactor_over_the_top_at_300_°C_per_s": "1.0e+13", "log10_rate_constant_per_s": {"rev-vdW-DF2": [11.3, 11.6, 11.9], "r²SCAN+rVV10": [11.3, 11.6, 11.9], "optB88-vdW": [10.6, 11.1, 11.5], "RPBE": [11.0, 11.4, 11.7], "range": [0.7, 0.5, 0.4], "range_without_RPBE": [0.7, 0.5, 0.4]}}, "backward": {"rev-vdW-DF2_zero_point_change_to_the_top_eV": -0.02, "rev-vdW-DF2_prefactor_over_the_top_at_300_°C_per_s": "1.2e+13", "log10_rate_constant_per_s": {"rev-vdW-DF2": [2.5, 4.4, 5.7], "r²SCAN+rVV10": [1.6, 3.6, 5.1], "optB88-vdW": [2.5, 4.4, 5.7], "RPBE": [2.7, 4.5, 5.8], "range": [1.1, 0.9, 0.7], "range_without_RPBE": [0.9, 0.8, 0.6]}}}, "in_rev-vdW-DF2": {"apart": {"CH2CHCCH2*": "C to 2 Mo; C to 3 Mo (×2); C to 1 Mo; H to 1 Mo", "CH2CHCCH*": "C to 3 Mo (×3); C to 1 Mo; H to 1 Mo", "H*": "H to 3 Mo"}, "along_the_path": {"before": {"eV_against_the_top_on_the_structures_mesh": -0.2, "parting_C1–H2_Å": 1.16, "bonded": "C to 3 Mo (×2); H to 1 Mo (×2); C to 2 Mo; C to 1 Mo"}, "top": {"eV_against_the_top_on_the_structures_mesh": 0.0, "parting_C1–H2_Å": 1.49, "bonded": "C to 3 Mo (×3); H to 1 Mo (×2); C to 1 Mo"}, "after": {"eV_against_the_top_on_the_structures_mesh": -1.05, "parting_C1–H2_Å": 3.21, "bonded": "C to 3 Mo (×3); H to 3 Mo; C to 1 Mo; H to 1 Mo"}}, "at_the_top": {"bonds_to_the_slab_Å": {"C1–Mo(s)": [2.24, 2.33, 2.46], "H2–Mo(s)": [1.81], "C4–Mo(s)": [2.11, 2.23, 2.59], "C5–Mo(s)": [2.23], "C7–Mo(s)": [2.37, 2.45, 2.48], "H9–Mo(s)": [2.07]}, "own_bonds_Å": {"C1–H3": 1.1, "C1–C4": 1.45, "C4–C5": 1.42, "C5–H6": 1.09, "C5–C7": 1.48, "C7–H8": 1.11, "C7–H9": 1.15}, "bader_charge_e": -1.54, "bader_charges_e": {"C1": -0.47, "H2": -0.15, "H3": 0.07, "C4": -0.51, "C5": -0.13, "H6": 0.06, "C7": -0.41, "H8": 0.03, "H9": -0.03}, "work_function_eV": {"clean": 4.84, "with_it": 4.34}, "d_band_centre_of_the_bonded_atoms_when_clean_eV": -0.21, "largest_move_of_a_slab_atom_Å": 0.12, "wavenumbers_cm-1": "892i 186 225 268 287 340 433 445 488 528 599 659 745 809 911 1000 1043 1071 1118 1210 1319 1380 1658 2397 2866 2971 3044", "structure_Å": "C1 0.00 0.00 1.69; H2 0.76 1.29 1.73; H3 -0.50 0.23 2.64; C4 0.76 -1.22 1.60; C5 1.77 -1.98 2.26; H6 2.42 -1.60 3.05; C7 1.85 -3.40 1.83; H8 2.62 -3.98 2.37; H9 0.84 -3.92 2.02; Mo(s) -1.45 0.78 0.04; Mo(s) -0.56 -1.74 0.04; Mo(s) 1.34 0.80 0.09; Mo(s) 2.29 -1.84 0.10; Mo(s) 0.41 -4.32 0.03; Mo(s) 3.20 -4.40 0.04"}}, "run_times": ["a search for a fragment's poses with the learned potential PET-MAD (73 atoms): 407 s on 16 vCPUs (AMD EPYC).", "a search for a step's saddles with the learned potential PET-MAD (73 atoms): 677 s on 16 vCPUs (AMD EPYC).", "rev-vdW-DF2 search for a saddle and its ends in our DFT code, with the learned potential PET-MAD choosing the steps (73 atoms): 808 s on 16 vCPUs (AMD EPYC).", "rev-vdW-DF2 relaxation of a slab in our DFT code (64 atoms): 29 s on 16 vCPUs (AMD EPYC).", "rev-vdW-DF2 single point on a slab in our DFT code, with a search for lower electronic states, 3 runs (64 to 73 atoms): 19 to 516 s each on 16 vCPUs (AMD EPYC).", "r²SCAN+rVV10 single point on a slab in our DFT code, with a search for lower electronic states, 2 runs (64 to 73 atoms): 123 to 165 s each on 16 vCPUs (AMD EPYC).", "optB88-vdW single point on a slab in our DFT code, with a search for lower electronic states, 2 runs (64 to 73 atoms): 37 to 60 s each on 16 vCPUs (AMD EPYC).", "RPBE single point on a slab in our DFT code, with a search for lower electronic states, 2 runs (64 to 73 atoms): 32 to 54 s each on 16 vCPUs (AMD EPYC).", "searches for saddles and their ends with a learned potential, and not DFT (73 atoms): 10 s on one shared H100.", "rev-vdW-DF2 force constants of an adsorbate by finite differences in our DFT code, 2 runs (73 atoms): 402 to 528 s each on 16 vCPUs (AMD EPYC)."]}